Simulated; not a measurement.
{"formula": "PmO(OH)", "space_group": "P2_1/m", "property": "refractive index and optical absorption", "method": {"name": "r²SCAN by independent particles, moved to HSE06's gap, without excitons, local fields, phonons or spin–orbit coupling", "program": "our DFT code", "known_error": "We have no test with 4f electrons held in the core, and in our tests on 54 other crystals with direct gaps over 1.2 eV, it missed the refractive index measured below the gap by 3% on average."}, "notes": ["The 4f electrons of Pm are held in the core, so every transition from or to them is missing, and the real crystal can absorb light below these onsets.", "The remaining notes are on the crystal's structure and ground state.", "Pm is calculated as trivalent, with its 4f electrons held in the core, so their moment and levels are left out. Its PAW file is pslibrary's, regenerated with an added f projector that was set by agreement with VASP.", "The gap in r²SCAN is usually too narrow, but the 4f levels that are left out, above all Pr's and Tb's, can really lie inside a wide gap, and make the real one narrower still."], "structure": {"cell": {"a": 4.4, "b": 3.796, "c": 6.206, "beta": 108.57}, "sites": [["Pm", "2e", 0.1667, 0.25, 0.3091], ["O", "2e", 0.7367, 0.25, 0.4554], ["O", "2e", 0.7462, 0.25, 0.9388], ["H", "2e", 0.5227, 0.25, 0.9267]], "relaxed_in": "r²SCAN", "starting_structure": "a calculated one from the Alexandria database"}, "values": {"refractive_index_at_long_wavelengths": 1.86, "electronic_permittivity": 3.45, "refractive_index_at_589_nm": 1.89, "refractive_index_at_589_nm_by_polarisation": {"perpendicular to the ab plane": 1.85, "along b": 1.9, "along a": 1.91}, "birefringence_at_long_wavelengths": 0.055, "birefringence_at_589_nm": 0.057, "abbe_number": 45, "onset_of_direct_absorption_at_1_per_μm_eV": 5.92, "onset_above_band_gap_eV": 0.5, "onset_of_direct_absorption_at_10_per_μm_eV": 6.24, "direct_absorption_at_589_nm_per_μm": 0, "efficiency_of_an_ideal_solar_cell_0.5_μm_thick_by_direct_absorption_percent": 0.0}, "ground_state": {"method": "r²SCAN", "program": "our DFT code", "energy_above_hull_meV_per_atom": 0, "magnetic_order_without_4f_moments": "none"}, "notes_on_the_results": {"notes": ["Every transition is moved up by 0.98 eV, which makes the least direct gap 5.54 eV, as in HSE06. The band gap in HSE06 is 5.42 eV, and without phonons nothing is absorbed between the two.", "The transition across r²SCAN's least direct gap, at Γ, is weak: its Kane energy 2|p|²/m is 0.68 eV, as a mean over polarisations. The first transition at that point whose mean Kane energy is 1 eV or more lies 0.41 eV higher.", "Direct absorption that is under 1 per μm, but can still matter in a thick piece, begins at the least direct gap of 5.54 eV.", "Some polarisation reaches 1 per μm at 5.55 eV, and at 6.21 eV all of them do, a spread of 0.66 eV. The first polarisation lies along a and the last perpendicular to the ab plane, 90° apart.", "Up to 13 eV, the mean ε₂, smoothed by 0.1 eV, has peaks of 4.7 at 9.1 eV, 5.8 at 10.1 eV and 6.0 at 11.1 eV.", "The onsets share the error of HSE06's gap. In our tests on crystals other than halides to which it gave 4 to 6 eV, HSE06 missed 14 measured band gaps by 0.4 eV on average, nearly always too narrow, and 28 edges of absorption by as much, either way."]}, "run_times": {"this_property": ["Our DFT code, HSE06 single point with band energies (8 atoms, 60 k-points, bands at 2 k-points): 18 s on 16 vCPUs (Intel Xeon).", "Our DFT code, r²SCAN single point with independent-particle optics (8 atoms, 180 k-points, 57 bands, k·p interpolation between the k-points): 40 s on 4 vCPUs (Intel Xeon).", "Our DFT code, r²SCAN single point with independent-particle optics (8 atoms, 180 k-points, 1 k-point for the optics, 25 empty bands): 17 s on 4 vCPUs (Intel Xeon).", "Together these used 8.6 vCPU-minutes."]}}